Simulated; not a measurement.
{"formula": "Ni9PdAl2", "space_group": "P4/mmm", "property": "plasma frequency and Fermi velocity", "method": {"name": "r²SCAN", "program": "The DFT code and BoltzTraP2 26.3.1", "known_error": "In our tests on 28 metals, its plasma frequencies missed the measured ones by 13% in the median and were mostly too high, most of all in the magnets Fe and FeSn, at 1.7 and 2.6 times the measured."}, "notes": ["BoltzTraP2 interpolated the bands from 945 irreducible k-points. The sums over the Fermi surface are at 300 K, without spin–orbit coupling. The plasma frequency is Drude's, unscreened. All electrons are taken to have one mean free path λ, which isn't calculated. Correlations that make electrons heavier are left out.", "These are the figures of the magnetic order that is given, and can change much with that order.", "The remaining notes are on the crystal's structure and ground state.", "r²SCAN can give a metal moments that are too large, or that the real one lacks, and can choose the wrong order."], "values": {"plasma_frequency_eV": 4.32, "rms_fermi_velocity_1e5_m_per_s": 3.4, "resistivity_times_mean_free_path_1e-16_ohm_m2": 11.0, "lowest_plasma_frequency_eV": 3.9, "highest_plasma_frequency_eV": 4.51, "resistivity_times_mean_free_path_along_best_axis_1e-16_ohm_m2": 9.95, "resistivity_times_mean_free_path_along_worst_axis_1e-16_ohm_m2": 14.0, "spin_polarisation_of_current_percent": 45}, "structure": {"cell": {"a": 3.559, "c": 10.64}, "sites": [["Ni", "1a", 0, 0, 0], ["Ni", "2e", 0, 0.5, 0.5], ["Ni", "2g", 0, 0, 0.3357], ["Ni", "4i", 0, 0.5, 0.1727], ["Pd", "1c", 0.5, 0.5, 0], ["Al", "2h", 0.5, 0.5, 0.3363]], "relaxed_in": "r²SCAN", "starting_structure": "a calculated one from the Materials Project"}, "ground_state": {"method": "r²SCAN", "program": "dft", "energy_above_hull_meV_per_atom": 64, "magnetic_order": "ferromagnetic"}, "notes_on_the_results": {"notes": ["The plasma frequency is 4.51 eV in the ab plane and 3.90 along c, with a root mean square of 4.32.", "The resistivity times λ is 9.95 × 10⁻¹⁶ Ω m² in the ab plane and 14.0 along c, with a harmonic mean of 11.0.", "The mean plasma frequency is 3.68 eV for the majority spin and 2.26 eV for the minority spin, which add in squares. In these sums the two spins have 0.20 and 0.50 states per eV and atom, with root-mean-square velocities of 5.43 and 2.10 × 10⁵ m/s. With one relaxation time, the current's spin polarisation is 45%, in favour of the majority spin."]}, "run_times": {"this_property": ["r²SCAN single point with band energies, 9 runs (12 atoms, 726 k-points, spin-polarised): from 22 s (bands at 60 k-points) to 37 s (bands at 320 k-points) on 16 vCPUs (AMD EPYC), summing to 4.4 min.", "BoltzTraP2, band interpolation and Boltzmann transport, 4 runs (12 atoms): from 11 s (19 bands, 60 irreducible k-points) to 22 s (22 bands, 945 irreducible k-points) on 4 vCPUs, summing to 61 s.", "Together these used 74 vCPU-minutes."]}}